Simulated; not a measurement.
{"property": "core-level binding energies and their shifts (XPS)", "surface": "amorphous InGaZnO₄ with 6.9 OH per nm²", "species": "What this step leaves on the surface.", "step": "Co-reactant's ligand exchange, on amorphous InGaZnO₄ with 6.9 OH per nm²: first WF₆ binds at O–H and loses F as HF; and in this step H₂O replaces the grafted group's F with OH, releasing HF", "equation": "O–WF₅* + H₂O → O–WF₄(OH)* + HF", "notation": "A star marks what is bound to the surface. The atoms before a grafted atom count the surface's hydrogens that its ligands have taken, and it may be bonded to more.", "molecules": ["WF₆, tungsten hexafluoride", "H₂O, water", "HF, hydrogen fluoride"], "structure_from": "r²SCAN+rVV10 in our DFT code relaxed it, after a search with a learned potential. In that functional the step's energy is +0.01 eV, where a negative one is downhill. That doesn't show that the step occurs, and the product may have lower forms.", "series": ["Core levels after a step on several surfaces: first WF₆ binds at X–H and loses F as HF; and in this step H₂O replaces the grafted group's F with OH, releasing HF, changing the surface", "Core levels after a step on amorphous InGaZnO₄ with 6.9 OH per nm²: first MF₆ binds at O–H and loses F as HF; and in this step H₂O replaces the grafted group's F with OH, releasing HF, changing the central atom M"], "slab": "The slab was cut from a glass that the learned potential PET-MAD-S 1.6 quenched from the melt, and that r²SCAN+rVV10 relaxed to zero stress. Its lower part is held, and carries three split water molecules. That potential placed the water, and annealed the slab, and r²SCAN+rVV10 then chose among several forms. Here its cell has 56 O, 12 Zn, 12 In, 12 Ga, 14 H, W and 4 F in all, on 1.16 nm², which makes 0.86 of the added species per nm². This is one patch of 1.2 nm² of one glass, whose sites differ from each other and from other patches'. The clean face is metastable, as a rearranged form of a slab of 105 atoms lies about 0.4 eV lower in r²SCAN+rVV10.", "definition": "A binding energy is the energy that takes one electron out of that atom's core shell, with the other electrons relaxed and the nuclei held, as in the main line of an X-ray photoelectron spectrum (XPS). It counts from the clean face's vacuum level, with the substrate's own lines held where they are on the clean face, as spectra are aligned in practice. A measured spectrum counts from the sample's Fermi level, and so lies several eV lower, so it's the distances between the lines here, the substrate's included, that compare with one. A shift is this line less the other, so that a positive one is a higher binding energy. Its initial-state part is the change in the depth of the shell's Kohn–Sham level without a hole, and its final-state part is the rest, which is negative where the hole is better screened. Satellites, multiplets and vibrations are left out.", "method": "Plane-wave PAW DFT in VASP 6.6.1, in r²SCAN, HSE06 and PBEsol, all on that one structure, with a cutoff of 450 eV, real-space projectors, Gaussian smearing of 0.05 eV, the Γ point, and the Coulomb kernel cut off across the vacuum. The PAW files are O, Zn, In_d, Ga_d, H, W_sv_GW and F. Each energy is the difference of two self-consistent total energies, with and without the hole (ΔSCF). The hole is spherical and has no spin, and the rest of the core is frozen. The runs have no spin. The electron leaves the slab. Our own classical correction turns the thin slab, with a hole in every cell, into a thick solid with one hole. It treats the hole as a charge in a layered dielectric (after Komsa and Pasquarello, Phys. Rev. Lett. 110, 095505, 2013), whose permittivity is the slab's own answer to a field in r²SCAN. With a hole the bands' fillings are held, with few or no empty bands, so VASP's warnings of too few bands and of their order are expected. The energy is minimised until a step gains under 3 meV, or for at most 16 steps (twice, if those still gain over 30), in PBEsol from the ground state's orbitals, and then in each other functional from the last one's. That aims at the state which grows out of the ground state, though where the hole pulls an empty level down, electrons can drift into it. Charges are Bader's, from critic2, and count the hole's own. They're only a rough guide to a shift, since a hole makes its atom's basin swell, and the border between two atoms of one element moves easily. So a species' gain of Bader electrons overstates what the hole draws from the slab, most of all where its atom is bonded to the surface. A bond here is a distance within about 0.4 Å of the sum of two covalent radii.", "scale": "The calculation gives only differences, so each functional is made to match one measured line of each element, which no shift depends on: W 4f7/2 at 31.4 eV from the Fermi level in tungsten (as given by the X-Ray Data Booklet), with HSE06 made to match r²SCAN on a smaller cell of it; O 1s at 539.9 eV in H2O gas (as given by Ozaki et al., 2016); F 1s at 694.31 eV in HF gas (as given by Beach, 1985); Ga 2p3/2 at 1116.4 eV from the Fermi level in gallium (as given by the X-Ray Data Booklet), with HSE06 made to match r²SCAN on GaMe3 gas instead; In 3d5/2 at 443.9 eV from the Fermi level in indium (as given by the X-Ray Data Booklet), with HSE06 made to match r²SCAN on InMe3 gas instead; Zn 2p3/2 at 1021.8 eV from the Fermi level in zinc (as given by the X-Ray Data Booklet), with HSE06 made to match r²SCAN on ZnMe2 gas instead. ", "known_errors": "Our lab check was on OH, water and small molecules on oxides, half of them on TiO₂. r²SCAN missed 14 measured shifts between two lines of one element in one sample by 0.30 eV on average, or 11% of their mean size (HSE06 by 0.31 eV and PBEsol by 0.29 eV), and by 1.1 at most, and had the right sign in 14 of the 14 of 0.2 eV or more. It missed 4 distances between lines of unlike elements by 0.34 eV on average, or 0.16% (HSE06 by 0.26 eV and PBEsol by 0.53 eV), and by 0.5 at most. That met our own marks. It had no case like this one, with such a species on this sort of substrate, so these values' errors may be larger. A transition metal's own line in a compound is less sure: r²SCAN missed 6 measured shifts of Ti, Cr, Fe and Co between gases by 0.45 eV on average, or 18% (HSE06 by 0.30 eV). The scale of W, Ga, In and Zn is set in a metallic crystal, and carries over to other materials less well. On such scales r²SCAN's binding energies of gases were off from measurements by -0.1 to +0.1 eV for Sn, -1.2 to -0.3 eV for Ti, -1.1 to -0.3 eV for Cr, +0.3 to +0.4 eV for Fe and +0.2 to +0.9 eV for Co (at most 0.3%), and no other element was tested. A distance between such a line and another element's has that error too, and shifts between like compounds should be surer. On the molecules by which we chose the PAW files, r²SCAN's shifts differed on average from those of all-electron PySCF, whose whole core relaxes, by 0.07 eV for W (1%; 4 molecules; 0.03 eV in the final-state part alone), 0.03 eV for O (2%; 8 molecules; 0.05 eV in the final-state part alone), 0.03 eV for F (3%; 8 molecules; 0.01 eV in the final-state part alone), 0.04 eV for Ga (2%; 4 molecules; 0.29 eV in the final-state part alone), 0.04 eV for In (2%; 3 molecules; 0.08 eV in the final-state part alone) and 0.14 eV for Zn (6%; 3 molecules; 0.29 eV in the final-state part alone). In tests on a few insulators and semiconductors, a line moved by 0.03 eV on average and 0.16 at most with the holes twice as far apart, at the same coverage (21 holes, in PBEsol); by 0.03 eV on average and 0.10 at most with a thicker slab (9 holes, in PBEsol); by 0.01 eV on average and 0.08 at most with a finer k-mesh (15 holes, in PBEsol); by 0.03 eV on average and 0.13 at most with a cutoff of 600 eV and exact projectors (9 holes, in r²SCAN). Between our thin slabs of one compound, the distance of the substrate's own lines from each other varies by up to about 0.4 eV (0.7 in SrTiO₃). No shift of a surface species from a free molecule was checked against measurements, and such a one also has the error of the face's vacuum level. The lines are for this coverage, and include the field of the species in the other cells. In three PBEsol tests outside metals, a quarter of the coverage moved a line by 0.14 to 0.37 eV, or 14 to 27% of the species' change to the vacuum level. A line also depends on its structure: bonds 0.02 Å shorter moved one molecule's Hf 4f by 0.22 eV.", "substrate": {"about": "Its own lines are of a hole on one atom near the clean slab's middle, which is only 5 Å under its outermost atoms, moved by their initial-state shifts to the mean of that element's atoms there.", "binding_energy_eV": {"In 3d5/2": {"r²SCAN": 448.97, "HSE06": 449.05, "PBEsol": 448.82}, "Ga 2p3/2": {"r²SCAN": 1121.72, "HSE06": 1121.84, "PBEsol": 1121.49}, "Zn 2p3/2": {"r²SCAN": 1025.85, "HSE06": 1025.97, "PBEsol": 1025.75}, "O 1s": {"r²SCAN": 534.55, "HSE06": 534.54, "PBEsol": 534.64}}, "standard_deviation_of_those_atoms'_levels_in_r²SCAN_eV": {"In": 0.35, "Ga": 0.36, "Zn": 0.21, "O": 0.43}, "electronic_permittivity_in_the_slab's_middle_in_r²SCAN": 4.0, "change_of_the_vacuum_level_from_the_clean_face's_in_r²SCAN_eV": 0.33}, "lines": [{"line": "W 4f7/2", "atom": "W1", "which_is": "W in F4HOW, bonded to 4 F and O, and to 2 O of the surface", "atoms_like_it_with_itself": 1, "bond_lengths_ang": {"F": [1.89, 1.9, 1.92, 1.93], "O": [2.1], "surface O": [1.8, 2.04]}, "height_over_the_clean_face's_outermost_heavy_atom_ang": 0.0, "rerun": "So r²SCAN and HSE06 were run again from r²SCAN's own ground state, which stops sooner, with less of that transfer, and those are the values here. Where a transfer is real, the first value may be the better one. PBEsol's correction for the images takes the new dipole too. At first r²SCAN gave 41.58 eV.", "doubt": "Its energy was slow to settle, probably as electrons drifted into a level that the hole pulls down. So every functional's value may include some or all of that transfer, and a measured line may be split, or lie higher. The functionals differ by over 1 eV, which is far more than usual.", "binding_energy_eV": {"r²SCAN": 41.8, "HSE06": 42.31, "PBEsol": 41.12}, "shifts": [{"from": "free WF6's W bonded to 6 F", "eV": {"r²SCAN": -4.08, "HSE06": -4.13, "PBEsol": -4.06}, "initial-state_part_in_r²SCAN_eV": -2.08, "final-state_part_in_r²SCAN_eV": -2.0}], "in_r²SCAN": {"bader_charge_without_and_with_the_hole_e": [3.27, 3.09], "species'_gain_of_bader_electrons_with_the_hole": 0.62, "correction_for_the_hole's_images_already_included_eV": 2.77}}, {"line": "O 1s", "atom": "O2", "which_is": "O in F4HOW, bonded to H and W, and to Ga of the surface", "atoms_like_it_with_itself": 1, "bond_lengths_ang": {"H": [0.96], "W": [2.1], "surface Ga": [1.93]}, "height_over_the_clean_face's_outermost_heavy_atom_ang": 0.5, "binding_energy_eV": {"r²SCAN": 537.72, "HSE06": 537.82, "PBEsol": 537.64}, "shifts": [{"from": "the substrate's own line", "eV": {"r²SCAN": 3.18, "HSE06": 3.28, "PBEsol": 2.99}, "initial-state_part_in_r²SCAN_eV": 1.77, "final-state_part_in_r²SCAN_eV": 1.41}, {"from": "free H2O's O bonded to 2 H", "eV": {"r²SCAN": -2.18, "HSE06": -2.08, "PBEsol": -2.26}, "initial-state_part_in_r²SCAN_eV": 0.93, "final-state_part_in_r²SCAN_eV": -3.11}], "in_r²SCAN": {"bader_charge_without_and_with_the_hole_e": [-1.23, -0.81], "species'_gain_of_bader_electrons_with_the_hole": 0.26, "correction_for_the_hole's_images_already_included_eV": 2.89}}, {"line": "F 1s", "atom": "F3", "which_is": "F in F4HOW, bonded to W", "atoms_like_it_with_itself": 4, "bond_lengths_ang": {"W": [1.9]}, "hydrogen_bonds": ["accepted from O, 1.93 Å from the H"], "height_over_the_clean_face's_outermost_heavy_atom_ang": 0.6, "binding_energy_eV": {"r²SCAN": 689.88, "HSE06": 689.95, "PBEsol": 689.83}, "shifts": [{"from": "free WF6's F bonded to W", "eV": {"r²SCAN": -3.51, "HSE06": -3.5, "PBEsol": -3.52}, "initial-state_part_in_r²SCAN_eV": -2.27, "final-state_part_in_r²SCAN_eV": -1.24}], "in_r²SCAN": {"bader_charge_without_and_with_the_hole_e": [-0.63, 0.03], "species'_gain_of_bader_electrons_with_the_hole": 0.28, "range_of_the_like_atoms'_initial-state_shifts_from_this_one_eV": [-0.11, 0.06], "correction_for_the_hole's_images_already_included_eV": 2.89}}, {"line": "O 1s", "atom": "O4", "which_is": "surface O bonded to H and Ga, and to W of the species", "atoms_like_it_with_itself": 1, "bond_lengths_ang": {"H": [0.97], "Ga": [2.0], "species W": [2.04]}, "hydrogen_bonds": ["donated to O, 2.26 Å from the H"], "height_over_the_clean_face's_outermost_heavy_atom_ang": -1.4, "binding_energy_eV": {"r²SCAN": 537.01, "HSE06": 537.1, "PBEsol": 536.91}, "shifts": [{"from": "the substrate's own line", "eV": {"r²SCAN": 2.47, "HSE06": 2.57, "PBEsol": 2.27}, "initial-state_part_in_r²SCAN_eV": 1.4, "final-state_part_in_r²SCAN_eV": 1.07}], "in_r²SCAN": {"bader_charge_without_and_with_the_hole_e": [-1.22, -0.82], "correction_for_the_hole's_images_already_included_eV": 2.7}}, {"line": "Ga 2p3/2", "atom": "Ga5", "which_is": "surface Ga bonded to 4 O, and to O of the species", "atoms_like_it_with_itself": 1, "bond_lengths_ang": {"O": [1.84, 1.86, 1.92, 2.0], "species O": [1.93]}, "height_over_the_clean_face's_outermost_heavy_atom_ang": -1.1, "binding_energy_eV": {"r²SCAN": 1122.34, "HSE06": 1122.51, "PBEsol": 1122.09}, "shifts": [{"from": "the substrate's own line", "eV": {"r²SCAN": 0.62, "HSE06": 0.66, "PBEsol": 0.6}, "initial-state_part_in_r²SCAN_eV": 0.12, "final-state_part_in_r²SCAN_eV": 0.5}], "in_r²SCAN": {"bader_charge_without_and_with_the_hole_e": [1.95, 2.36], "correction_for_the_hole's_images_already_included_eV": 2.69}}, {"line": "O 1s", "atom": "O6", "which_is": "surface O bonded to Ga, and to W of the species", "atoms_like_it_with_itself": 1, "bond_lengths_ang": {"Ga": [1.89], "species W": [1.8]}, "height_over_the_clean_face's_outermost_heavy_atom_ang": -0.6, "binding_energy_eV": {"r²SCAN": 536.51, "HSE06": 536.63, "PBEsol": 536.45}, "shifts": [{"from": "the substrate's own line", "eV": {"r²SCAN": 1.96, "HSE06": 2.1, "PBEsol": 1.81}, "initial-state_part_in_r²SCAN_eV": 1.62, "final-state_part_in_r²SCAN_eV": 0.34}], "in_r²SCAN": {"bader_charge_without_and_with_the_hole_e": [-1.06, -0.68], "correction_for_the_hole's_images_already_included_eV": 2.79}}], "agreement_of_the_functionals": {"shifts_whose_sign_they_agree_on": 7, "shifts_whose_sign_they_disagree_on": 0, "their_mean_span": "0.17 eV, or 7% of the shifts' mean size"}, "clean_face's_top_atoms'_binding_energies_in_r²SCAN_eV": ["O bonded to H, Ga and In, 2.7 Å deep: 535.99", "O bonded to H, Ga and In, 0.3 Å deep: 537.20", "Ga bonded to 4 O, 2.0 Å deep: 1121.90", "Ga bonded to 4 O, 2.5 Å deep: 1122.23", "O bonded to H and Ga, 0.0 Å deep: 536.09", "O bonded to H and Ga, 0.4 Å deep: 536.46", "O bonded to H and 2 Zn, 1.8 Å deep: 536.45", "O bonded to H, In and Zn, 0.5 Å deep: 535.83", "Ga bonded to 5 O, 1.8 Å deep: 1122.26"], "structure": {"about": "In Å, with z along the outward normal. The atoms with lines are numbered, and the rest of the species and the slab's nearest atoms follow.", "cell_ang": [[10.829, 0.0, 0.0], [0.318, 10.751, 0.0], [0.0, 0.0, 24.0]], "atoms": ["W1 0.00 0.00 0.00", "O2 1.99 -0.45 0.50", "F3 -1.68 0.70 0.53", "O4 1.07 -0.94 -1.46", "Ga5 2.99 -0.51 -1.14", "O6 0.54 1.61 -0.58", "F -0.52 -1.78 0.50", "F 0.22 0.35 1.84", "F -1.18 -0.30 -1.50", "H 2.26 -0.11 1.36", "H 0.67 -0.94 -2.35", "O 3.69 -1.98 -1.99", "O 2.95 1.07 -2.12", "Ga 1.55 2.24 -2.06", "H -1.53 -2.98 -0.59", "O 4.81 -0.19 -0.62", "H -2.43 1.67 -0.96", "O -2.73 1.86 -1.86", "Zn -1.44 1.71 -3.35", "H 7.14 0.47 -2.37", "Zn 4.84 1.55 -1.31", "O 0.50 1.60 -3.41", "O -1.75 -3.66 -1.25", "Ga 5.59 -1.50 -1.80", "O 1.72 -1.13 -4.34", "O -1.18 -2.23 -3.91", "O 1.14 -3.93 -2.58", "O 2.13 3.92 -2.36", "O 6.60 -0.24 -2.81", "Ga 2.94 -3.52 -2.59", "O -2.17 0.45 -4.67", "Ga -0.72 -3.60 -2.79", "Ga 1.66 0.69 -4.51", "In -3.15 -1.42 -4.27"]}, "run_times": ["the ground state of a slab in VASP, in PBEsol and then r²SCAN and then HSE06, with its answer to a field (111 atoms): 2,386 s on 16 vCPUs (AMD EPYC).", "a core hole of a slab in VASP, in PBEsol and then r²SCAN and then HSE06, 6 runs (111 atoms): 990 to 2,621 s each on 16 vCPUs (AMD EPYC, Intel Xeon).", "a core hole of a slab in VASP, in r²SCAN and then HSE06 (111 atoms): 2,243 s on 16 vCPUs (AMD EPYC)."]}